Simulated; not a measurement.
{"formula": "RbK2AmV2O8", "space_group": "P-3m1", "property": "orbital make-up of the electronic states", "method": {"name": "r²SCAN, with Löwdin's projections of the states", "program": "our DFT code", "known_error": "In our tests on 61 crystals, our DFT code and VASP agreed within 0.05 eV on a centre and 1 point on a share nine times in ten, but another choice of orbitals often changes a share by 10 to 60% of itself, and typically moves a centre by 0.1 eV, or by 0.3 for an early metal's d and 0.7 for a metal's p."}, "notes": ["Our DFT code projects the states on free atoms' orbitals, made orthogonal by Löwdin's method, and our own script averages over energy, so counts and shares are approximate.", "A shell's centre is the mean energy of the middle 80% of its filled states, over all its element's atoms, and its marks are the means around their 10% and 90% points. Its count includes its share of the bonds, so a formally empty shell has one too.", "What a shell has below the lowest energy that is counted, as in the 2s bands of N, O and F, is left out, so its count can be short.", "Energies are from the valence-band top, and states are counted down to −12 eV, or −17 for Rb 4p and K 3p. A shell may have gaps between its marks, so its centre is a mean and needn't be a level. Weight in a distant band can pull a mark far out, and the centre too.", "In reality the 5f states of Am are much changed by spin–orbit coupling and by correlation, which are left out, so their figures are only a rough guide.", "The shares of the highest filled and the lowest empty state are means over any states that are degenerate with them. Those within 0.3 eV can differ, since a flatter band nearby can outweigh that state.", "The rest of the states lies in shells that aren't named, such as most elements' outer s, or in no orbital, as between the atoms. Most metals' empty p shells aren't projected on, so their neighbours' counts and shares take in part of that weight.", "The d shell of Am is wide enough to take in part of the neighbours' states, so its weight in the filled states can be too high.", "These states are calculated without spin–orbit coupling, which would split Rb 4p.", "The remaining notes are on the crystal's structure and ground state.", "Nearly all the compounds of Am from which the hull is built are copies of like elements' compounds, so a missing competing phase is likelier than usual.", "A partly filled 5f shell has several states in r²SCAN, and a calculation can end in one that is up to 0.1 eV per atom above the lowest, with another gap and another ranking of the magnetic orders. In our tests against measurement, r²SCAN bound trivalent americium too weakly, by about 0.8 eV for each Am atom, and tetravalent by 0.4. So it can make americium divalent where it really isn't.", "The ground state's moments on americium are the spins alone, without the orbital moments that spin–orbit coupling brings. In trivalent americium, the usual kind, the orbital moment cancels the spin, so americium may really have no moment.", "r²SCAN puts the filled 5f levels of americium too high and the empty ones too low, so the real gap may be much wider than r²SCAN's, as it was by 1.5 to 2 eV in our tests of three dioxides.", "The ground state's two gaps alone don't show whether spin–orbit coupling has inverted the bands.", "With spin–orbit coupling a gap in r²SCAN is usually too narrow, unless the bands are inverted, so it needn't be nearer the real one than the gap without.", "r²SCAN can choose the wrong magnetic order, or give one to a crystal that really has none."], "caution": "The crystal's structure or ground state is in some doubt; see the notes after the results.", "values": {"filled_shells": {"Rb 4p": {"electrons_per_atom": 6.0, "centre_eV": -10.83, "lower_mark_eV": -10.9, "upper_mark_eV": -10.8}, "K 3p": {"electrons_per_atom": 5.9, "centre_eV": -13.79, "lower_mark_eV": -13.8, "upper_mark_eV": -13.7}, "Am 6d": {"electrons_per_atom": 1.2, "centre_eV": -4.66, "lower_mark_eV": -5.5, "upper_mark_eV": -3.1}, "Am 5f": {"electrons_per_atom": 6.2, "centre_eV": -0.71, "lower_mark_eV": -3.0, "upper_mark_eV": -0.1}, "V 3d": {"electrons_per_atom": 3.0, "centre_eV": -4.91, "lower_mark_eV": -5.5, "upper_mark_eV": -4.0}, "O 2p": {"electrons_per_atom": 4.8, "centre_eV": -3.88, "lower_mark_eV": -5.3, "upper_mark_eV": -2.5}}, "shares_within_0.3_eV_of_the_valence_band_top_percent": {"Am 5f": 85, "O 2p": 9, "V 3d": 4, "the rest": 3}, "shares_within_0.3_eV_of_the_conduction_band_bottom_percent": {"Am 5f": 83, "O 2p": 8, "V 3d": 6, "the rest": 3}, "shares_of_the_highest_filled_state_percent": {"Am 5f": 84, "O 2p": 12, "V 3d": 1, "the rest": 2}, "shares_of_the_lowest_empty_state_percent": {"Am 5f": 87, "O 2p": 5, "V 3d": 4, "the rest": 3}, "other_spins_edge_below_the_valence_band_top_eV": 2.27, "other_spins_edge_above_the_conduction_band_bottom_eV": 1.16, "top_and_bottom_have_opposite_spins": false}, "structure": {"cell": {"a": 6.045, "c": 7.653}, "sites": [["Rb", "1a", 0, 0, 0], ["K", "2d", "1/3", "2/3", 0.312], ["Am", "1b", 0, 0, 0.5], ["V", "2d", "1/3", "2/3", 0.7595], ["O", "2d", "1/3", "2/3", 0.975], ["O", "6i", 0.1783, 0.8217, 0.6787]], "relaxed_in": "r²SCAN", "starting_structure": "a guess, made by putting other elements into another crystal's structure, with its cell estimated from like compounds, by learned potentials and a fit to DFT's volumes"}, "ground_state": {"method": "r²SCAN", "program": "our DFT code", "energy_above_hull_meV_per_atom": 11, "magnetic_order": "ferromagnetic", "kind_of_order_is_decided_in_this_method": false}, "notes_on_the_results": {"notes": ["The highest energy at which Rb 4p holds most of the states is −10.77 eV, and the next band begins 5.05 eV above that. The highest energy at which K 3p holds most of the states is −13.72 eV, and the next band begins 2.85 eV above that.", "The remaining notes are on the crystal's structure and ground state.", "The magnetic order is undecided, since the lowest states are too close to rank with confidence."]}, "run_times": {"this_property": ["Our DFT code, r²SCAN single point with density of states (14 atoms, 144 k-points, 968-point k-mesh for the density of states, spin-polarised): 72 s on 16 vCPUs (Intel Xeon)."]}}